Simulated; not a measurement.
{"formula": "PtSO4", "space_group": "Ibam", "property": "orbital make-up of the electronic states", "method": {"name": "r²SCAN+rVV10, with Löwdin's projections of the states", "program": "our DFT code", "known_error": "In our tests on 61 crystals, our DFT code and VASP agreed within 0.05 eV on a centre and 1 point on a share nine times in ten, but another choice of orbitals often changes a share by 10 to 60% of itself, and typically moves a centre by 0.1 eV, or by 0.3 for an early metal's d and 0.7 for a metal's p."}, "notes": ["Our DFT code projects the states on free atoms' orbitals, made orthogonal by Löwdin's method, and our own script averages over energy, so counts and shares are approximate.", "A shell's centre is the mean energy of the middle 80% of its filled states, over all its element's atoms, and its marks are the means around their 10% and 90% points. Its count includes its share of the bonds, so a formally empty shell has one too.", "What a shell has below the lowest energy that is counted, as in the 2s bands of N, O and F, is left out, so its count can be short.", "Energies are from the valence-band top, and states are counted down to −12 eV. A shell may have gaps between its marks, so its centre is a mean and needn't be a level. Weight in a distant band can pull a mark far out, and the centre too.", "The shares of the highest filled and the lowest empty state are means over any states that are degenerate with them. Those within 0.3 eV can differ, since a flatter band nearby can outweigh that state.", "The rest of the states lies in shells that aren't named, such as most elements' outer s, or in no orbital, as between the atoms. Most metals' empty p shells aren't projected on, so their neighbours' counts and shares take in part of that weight.", "These states are calculated without spin–orbit coupling, which would split Pt 5d.", "The remaining notes are on the crystal's structure and ground state.", "In our tests on compounds of Rh, Ir, Pd, Pt or Au with oxygen or a halogen, the gap in r²SCAN+rVV10 was typically 30 to 50% narrower than HSE06's, which may itself be too wide."], "caution": "The crystal's structure or ground state is in some doubt; see the notes after the results.", "values": {"filled_shells": {"Pt 5d": {"electrons_per_atom": 8.4, "centre_eV": -1.55, "lower_mark_eV": -6.4, "upper_mark_eV": -0.4}, "S 3p": {"electrons_per_atom": 1.3, "centre_eV": -8.2, "lower_mark_eV": -9.4, "upper_mark_eV": -4.7}, "O 2p": {"electrons_per_atom": 4.8, "centre_eV": -5.11, "lower_mark_eV": -9.2, "upper_mark_eV": -2.1}}, "shares_within_0.3_eV_of_the_valence_band_top_percent": {"Pt 5d": 65, "O 2p": 28, "the rest": 7}, "shares_within_0.3_eV_of_the_conduction_band_bottom_percent": {"Pt 5d": 64, "O 2p": 14, "S 3p": 8, "the rest": 14}, "shares_of_the_highest_filled_state_percent": {"Pt 5d": 61, "O 2p": 33, "the rest": 6}, "shares_of_the_lowest_empty_state_percent": {"Pt 5d": 67, "O 2p": 9, "S 3p": 8, "the rest": 17}}, "structure": {"cell": {"a": 4.067, "b": 8.272, "c": 8.808}, "sites": [["Pt", "4c", 0, 0, 0], ["S", "4b", 0.5, 0, 0.25], ["O", "16k", 0.2057, 0.3904, 0.155]], "relaxed_in": "r²SCAN+rVV10", "starting_structure": "a calculated one from the Open Quantum Materials Database"}, "ground_state": {"method": "r²SCAN+rVV10", "program": "our DFT code", "energy_above_hull_meV_per_atom": 13, "magnetic_order": "none"}, "notes_on_the_results": {"notes": ["The remaining notes are on the crystal's structure and ground state.", "The crystal lies 13 meV per atom above another structure of this formula, one from OQMD in space group P4_2/m."]}, "run_times": {"this_property": ["Our DFT code, r²SCAN+rVV10 single point with density of states (12 atoms, 7×7×7 k-mesh, 15×15×15 k-mesh for the density of states): 27 s on 16 vCPUs (AMD EPYC)."]}}